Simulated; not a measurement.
{"formula": "ZnWO4", "space_group": "P2/c", "property": "point defect", "of": {"defect": "interstitial W"}, "method": {"name": "HSE06 supercell at one k-point, with the atoms held where r²SCAN left them after a search in PBEsol, and corrected for its size", "program": "VASP 6.6.1, with our DFT code for the band gap and the permittivities, and pydefect 0.10.1 for the correction", "known_error": "This sort of defect wasn't checked systematically, but donors' levels deeper than 0.1 eV were 0.3 eV from measured ones on average, and anion vacancies' 0.5 eV."}, "notes": ["Charges from +6 to 0 were calculated, in a supercell of 96 atoms whose images lie 11.0 Å apart. There, at one mean-value k-point, away from Γ, VASP relaxed 19 defect structures with PBEsol, and then, with r²SCAN, the best at each charge that the defect held. A relaxation stops, often at its first step in the second functional, once it is predicted to gain under 4 meV more in the first or 8 meV in the second, and that gain is counted. One that runs out of steps may have up to 50 meV left. The size correction (after Kumagai and Oba) uses a static permittivity of 14 to 22 by axis.", "VASP then ran HSE06 on seven of the defect's structures and on the perfect cell, with the atoms held. Those are the states that were stable in r²SCAN or might become so, and the hybrid hasn't tested any other charge. The valence-band top is the perfect cell's highest level, moved by r²SCAN's step from its k-point to the true top, and the gap of 4.4 eV is HSE06's by our DFT code. These values leave out spin–orbit coupling, which hardly changes the ground state's gap.", "Each charge's spin was chosen in PBEsol, at a k-point that splits degenerate levels, so a higher one may be the true one. Only its likeliest places were calculated, so a lower one may have been missed. Only the nearest neighbours are listed, so longer bonds may be left out.", "The remaining notes are on the crystal's structure and ground state.", "In a wide-gap oxide of Ti, V, Nb, Ta, Mo or W, the gap in r²SCAN is typically 0 to 15% below the measured edge of absorption, by our tests."], "caution": "Some of these results are doubtful; see the notes after them.", "structure": {"cell": {"a": 4.675, "b": 5.725, "c": 4.912, "beta": 90.56}, "sites": [["Zn", "2e", 0, 0.1795, 0.25], ["W", "2f", 0.5, 0.683, 0.25], ["O", "4g", 0.2438, 0.124, 0.5969], ["O", "4g", 0.2832, 0.394, 0.0635]], "relaxed_in": "r²SCAN", "starting_structure": "a measured one from the Crystallography Open Database"}, "values": {"host_band_gap_eV": 4.39, "stable_charges": [6, 4, 2, 1, 0], "further_charges_may_be_stable": true, "transition_levels": [{"charges": "+6/+4", "above_valence_band_eV": 1.51, "below_conduction_band_eV": 2.87}, {"charges": "+4/+2", "above_valence_band_eV": 2.29, "below_conduction_band_eV": 2.1}, {"charges": "+2/+1", "above_valence_band_eV": 3.12, "below_conduction_band_eV": 1.27}, {"charges": "+1/0", "above_valence_band_eV": 3.12, "below_conduction_band_eV": 1.26}]}, "ground_state": {"method": "r²SCAN", "program": "our DFT code", "energy_above_hull_meV_per_atom": 0, "magnetic_order": "none"}, "notes_on_the_results": {"notes": ["As the Fermi level rises through the gap, the defect's charge goes from +6 to +4, then +2, then +1, then 0. (+6/+4) lies 1.51 eV above the valence-band top and 2.87 eV below the conduction-band bottom. It takes more than one electron at once (negative U), and there the charge +5 lies 0.16 eV higher. (+4/+2) lies 2.29 eV above the valence-band top and 2.10 eV below the conduction-band bottom. It takes more than one electron at once (negative U), and there the charge +3 lies 0.10 eV higher. (+2/+1) lies 3.12 eV above the valence-band top and 1.27 eV below the conduction-band bottom. (+1/0) lies 3.12 eV above the valence-band top and 1.26 eV below the conduction-band bottom. No negative state was found to be stable in the gap.", "Counting from the valence-band top, the study from r²SCAN's energies, in the same gap, has (+6/+4) at 1.65 eV; (+4/+2) at 2.38 eV; (+2/+1) at 3.14 eV; (+1/0) at 3.16 eV.", "At a charge of +4, it has 6 O at 1.91 to 2.09 Å. At a charge of +2, it has 6 O at 1.94 to 2.12 Å. At a charge of +6, it has 6 O at 1.84 to 2.00 Å. At a charge of +1, with one unpaired electron and 75% of the atoms' spin on two W, it has 6 O at 2.00 to 2.12 Å. At a charge of 0, it has 6 O at 2.07 to 2.10 Å.", "Where W has a partly filled d or f shell, its levels are less sure, since its structures and spins are r²SCAN's, and a hybrid too can misplace such a shell. No run was made at a negative charge, since the search stops where PBEsol shows no level of the defect's own for more electrons, so such a state isn't ruled out. At a charge of +6 the correction for the cell's size is 4.4 eV. It takes the charge as a point, and hasn't been tested here at so high a charge, so what rests on that state is less sure than usual.", "The charge +1 is stable by only 0.01 eV, which is within this method's error, so it may not be stable at all. In such a compound of W, HSE06's gap may be too wide as well as too narrow, and the levels' depths err with it.", "The remaining notes are on the crystal's structure and ground state.", "Learned potentials relaxed some other structures of this formula and put them higher, and DFT didn't calculate them, so one may still be lower."]}, "run_times": {"this_property": ["Our DFT code, r²SCAN single point (12 atoms, 72 k-points): 9 s on 4 vCPUs (Intel Xeon Platinum 8259CL).", "Our DFT code, HSE06 single point with band energies (12 atoms, 48 k-points, bands at 5 k-points): 36 s on 16 vCPUs (AMD EPYC).", "Our DFT code, r²SCAN single point with band energies (12 atoms, 160 k-points, bands at 4 k-points): 10 s on 4 vCPUs (Intel Xeon 6975P-C).", "Our DFT code, r²SCAN DFPT Γ-point phonons, permittivity and Born charges with their ground state (12 atoms, 72 k-points, further k-points of its own for the field's response): 55 s on 4 vCPUs (Intel Xeon 6975P-C).", "pydefect, finite-size charge corrections, 28 runs: 2 to 3 s each on 4 vCPUs, summing to 63 s.", "Its runs, timed or not, include those on the perfect crystal, and the semilocal search for the defect's structures."]}}